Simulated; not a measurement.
{"formula": "Zn2GeSiAs4", "space_group": "I-42m", "property": "phonon spectrum", "method": {"name": "harmonic phonons by finite displacements in r²SCAN", "program": "The DFT code for the forces and phonopy 4.13 for the interpolation, with our own scripts for the force constants and sums", "known_error": "In our tests on crystals that r²SCAN makes metals without moments, the entropy at 298 K was typically 2% from the measured one and at worst 13% too low (13 crystals), the highest optical frequency at Γ, without any longitudinal shift, typically 4% and at worst 14% (14), and the zone's boundary wasn't tested."}, "notes": ["The force constants are from frozen waves at 4 distinct wavevectors, on a superlattice that is at least 11 Å across.", "The electrons are smeared by 0.15 eV, which weakens any anomaly that comes from the Fermi surface.", "The sums over the modes are given whether or not the crystal survives to each temperature, and leave out anharmonicity, thermal expansion and the electrons' part.", "The k-points can move a metal's low modes far: in our tests a denser mesh raised one by half in one metal, and made a large imaginary one real in another.", "An instability that the Fermi surface causes between the calculated wavevectors could be missed, as could a weak one to a uniform strain.", "The Debye temperature is that of a Debye spectrum with the same mean frequency, and can lie far from the usual one, which rests on the sound waves.", "The dispersion's lines are in the reciprocal axes of the conventional cell, and run from Γ up to the wave that doubles the primitive cell. A point with * is interpolated, which is least sure for the lowest branches, and can make a real mode imaginary.", "Wavevectors q are in the reciprocal axes of the conventional cell."], "caution": "Some of these results are doubtful; see the notes after them.", "values": {"has_imaginary_modes": false, "highest_frequency_cm-1": 406, "optical_frequencies_at_gamma_cm-1": [79, 79, 90, 119, 119, 121, 189, 201, 210, 212, 212, 224, 240, 240, 251, 251, 258, 263, 354, 354, 401], "frequencies_at_zone_boundary_cm-1": {"q = (1/2, 1/2, 0)": [54, 63, 66, 67, 70, 85, 107, 107, 165, 166, 193, 206, 224, 230, 235, 240, 243, 249, 249, 255, 271, 355, 366, 400], "q = (0, 0, 1)": [64, 64, 72, 77, 77, 93, 93, 93, 131, 141, 206, 230, 231, 231, 242, 242, 246, 246, 246, 250, 255, 361, 361, 406], "q = (1/2, 0, 1/2)": [72, 78, 81, 82, 98, 103, 117, 118, 140, 146, 180, 188, 216, 217, 240, 244, 248, 249, 250, 259, 261, 358, 362, 372]}, "dispersion_cm-1": {"(ζ, 0, 0)": {"ζ = 0": [0, 0, 0, 79, 79, 90, 119, 119, 121, 189, 201, 210, 212, 212, 224, 240, 240, 251, 251, 258, 263, 354, 354, 401], "ζ = 1/4*": [40, 50, 66, 85, 91, 94, 101, 116, 129, 175, 194, 206, 210, 218, 223, 242, 245, 250, 255, 255, 263, 355, 357, 387], "ζ = 1/2*": [70, 78, 80, 83, 99, 106, 115, 120, 134, 156, 170, 197, 205, 231, 232, 245, 248, 249, 251, 258, 261, 358, 362, 372], "ζ = 3/4*": [69, 76, 76, 86, 87, 98, 99, 103, 141, 142, 185, 206, 222, 240, 241, 245, 246, 249, 251, 253, 254, 359, 362, 391], "ζ = 1": [64, 64, 72, 77, 77, 93, 93, 93, 131, 141, 206, 230, 231, 231, 242, 242, 246, 246, 246, 250, 255, 361, 361, 406]}, "(ζ, ζ, 0)": {"ζ = 0": [0, 0, 0, 79, 79, 90, 119, 119, 121, 189, 201, 210, 212, 212, 224, 240, 240, 251, 251, 258, 263, 354, 354, 401], "ζ = 1/8*": [26, 31, 52, 80, 87, 92, 107, 113, 130, 181, 199, 207, 215, 216, 218, 240, 244, 251, 252, 257, 263, 355, 355, 394], "ζ = 1/4*": [47, 63, 78, 84, 87, 93, 97, 114, 126, 179, 197, 199, 210, 223, 224, 241, 249, 250, 254, 258, 262, 356, 360, 386], "ζ = 3/8*": [61, 68, 70, 75, 85, 86, 92, 110, 145, 182, 189, 203, 216, 229, 230, 243, 244, 247, 255, 256, 266, 356, 364, 393], "ζ = 1/2": [54, 63, 66, 67, 70, 85, 107, 107, 165, 166, 193, 206, 224, 230, 235, 240, 243, 249, 249, 255, 271, 355, 366, 400]}, "(0, 0, ζ)": {"ζ = 0": [0, 0, 0, 79, 79, 90, 119, 119, 121, 189, 201, 210, 212, 212, 224, 240, 240, 251, 251, 258, 263, 354, 354, 401], "ζ = 1/4*": [22, 22, 37, 80, 80, 87, 115, 115, 117, 191, 200, 205, 216, 216, 230, 240, 240, 251, 251, 257, 262, 355, 355, 402], "ζ = 1/2*": [42, 42, 71, 80, 80, 81, 105, 105, 109, 182, 198, 214, 223, 223, 239, 241, 241, 249, 249, 257, 258, 357, 357, 404], "ζ = 3/4*": [57, 57, 74, 79, 79, 94, 96, 96, 109, 161, 204, 225, 229, 229, 241, 241, 244, 247, 247, 253, 256, 360, 360, 405], "ζ = 1": [64, 64, 72, 77, 77, 93, 93, 93, 131, 141, 206, 230, 231, 231, 242, 242, 246, 246, 246, 250, 255, 361, 361, 406]}}, "density_of_states": {"bin_width_cm-1": 25, "percent_of_modes": [0, 1, 9, 16, 8, 3, 4, 8, 7, 19, 13, 0, 0, 0, 9, 4, 0]}, "mean_frequency_cm-1": 194, "mean_frequency_by_element_cm-1": {"Zn": 160, "Ge": 183, "Si": 325, "As": 181}, "debye_temperature_of_the_mean_frequency_K": 372, "widest_gap_cm-1": 83, "branch_groups": [{"branches": 21, "range_cm-1": [0, 271], "kinetic_energy_percent": {"As": 55, "Zn": 29, "Ge": 14}}, {"branches": 3, "range_cm-1": [354, 406], "kinetic_energy_percent": {"Si": 82, "As": 17}}], "zero_point_energy_meV_per_atom": 36.1, "vibrational_free_energy_meV_per_atom": {"50 K": 36, "100 K": 32, "200 K": 15, "298 K": -13, "600 K": -139, "1000 K": -366}, "vibrational_entropy_J_per_K_mol_atoms": {"50 K": 3.3, "100 K": 10.2, "200 K": 22.5, "298 K": 31.3, "600 K": 47.9, "1000 K": 60.5}, "isochoric_heat_capacity_J_per_K_mol_atoms": {"50 K": 6.4, "100 K": 14.0, "200 K": 20.8, "298 K": 22.9, "600 K": 24.4, "1000 K": 24.7}, "isochoric_specific_heat_at_298_K_J_per_g_K": 0.345, "mean_on_site_force_constant_N_per_m": {"Zn": 120, "Ge": 169, "Si": 190, "As": 174}, "rms_displacement_along_one_axis_at_298_K_Å": {"Zn": 0.102, "Ge": 0.086, "Si": 0.085, "As": 0.086}, "rms_displacement_along_one_axis_at_0_K_Å": {"Zn": 0.046, "Ge": 0.041, "Si": 0.049, "As": 0.04}, "rms_displacement_by_axis_at_298_K_Å": {"Zn": {"c": 0.102, "perpendicular to c": 0.102}, "Ge": {"c": 0.089, "perpendicular to c": 0.085}, "Si": {"c": 0.087, "perpendicular to c": 0.084}, "As": {"c": 0.085, "perpendicular to c": 0.087}}}, "structure": {"cell": {"a": 5.563, "c": 11.353}, "sites": [["Zn", "4d", 0, 0.5, 0.25], ["Ge", "2a", 0, 0, 0], ["Si", "2b", 0, 0, 0.5], ["As", "8i", 0.2434, 0.2434, 0.3743]], "relaxed_in": "r²SCAN", "starting_structure": "a calculated one from the Alexandria database"}, "ground_state": {"method": "r²SCAN", "program": "dft", "energy_above_hull_meV_per_atom": 35, "magnetic_order": "none"}, "notes_on_the_results": {"notes": ["The zone's boundary is listed only where a wave doubles the cell. The softest mode there has 53% of its kinetic energy on Zn and 47% on As, and moves the atoms mostly perpendicular to c. Zn moves furthest.", "It's calculated as a metal, without LO–TO splitting, so if the real crystal has a gap, the top of each band of modes may be too low.", "The remaining notes are on the crystal's structure and ground state.", "In r²SCAN, a gap as narrow as this crystal's is often half the real one, or less."]}, "run_times": {"this_property": ["r²SCAN single point (8 atoms, 600 k-points): 27 s on 4 vCPUs (AMD EPYC).", "r²SCAN single point, 34 runs: from 23 s (8 atoms, 600 k-points) to 2.0 min (16 atoms, 300 k-points) on 16 vCPUs, summing to 32 min.", "phonopy, phonon spectrum and thermal properties from given force constants (8 atoms): 1 s on 4 vCPUs (Intel Xeon).", "phonopy, phonon density of states from given force constants (8 atoms): 1 s on 4 vCPUs (Intel Xeon).", "phonopy, phonon dispersion from given force constants (8 atoms): 1 s on 4 vCPUs (Intel Xeon).", "Together these used 8.5 vCPU-hours."]}}